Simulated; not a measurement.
{"formula": "ScWCr4", "space_group": "F-43m", "property": "optical response and colour of a metal", "method": {"name": "r²SCAN", "program": "dft", "known_error": "In our tests on 21 metals, its reflectance near 633 nm missed the measured one by 4 percentage points in the median, but by 19 to 28 in copper, TiN and AuAl₂, and in an earlier test by 38 in VN."}, "notes": ["The spectrum is that of independent particles, without local fields or spin–orbit coupling. The free electrons' damping isn't calculated, but taken as 0.1 eV. The transitions between bands are smeared by 0.1 eV, and their lifetimes, which would smooth peaks and dips, are left out.", "A reflectance is a flat surface's at normal incidence, and the colour is that of its mirror reflection in daylight. They and ε are means over polarisations. The film is free-standing and has that mean ε, and the sunlight is AM1.5G. The sphere is far smaller than the wavelength, and a value for a range is a mean over photon energy.", "The lowest plasmon is taken as the first energy at which ε₁ rises through zero with an ε₂ under 2, or under 5 if that zero is sharp. The strongest peak of energy loss can lie far higher. Over 8 eV ε₁ often grazes zero, so the plasmon can be many eV wide, and another zero could have counted. Its energy hasn't been tested against measurement.", "The remaining notes are on the crystal's structure and ground state.", "r²SCAN puts the magnetic metals Cr, Fe and Co too low in energy beside many of their compounds, so one that has been made can seem unstable, most of all where that element is among its competing phases."], "structure": {"cell": {"a": 6.885}, "sites": [["Sc", "4a", 0, 0, 0], ["W", "4c", 0.25, 0.25, 0.25], ["Cr", "16e", 0.6247, 0.6247, 0.6247]], "relaxed_in": "r²SCAN", "starting_structure": "a calculated one from the Alexandria database"}, "values": {"unscreened_plasma_energy_of_free_electrons_eV": 4.49, "lowest_plasmon_eV": 10.58, "interband_onset_eV": null, "reflectance_percent": {"450 nm": 64, "550 nm": 66, "633 nm": 68, "650 nm": 68}, "permittivity_at_633_nm": {"ε1": 0.17, "ε2": 52}, "interband_ε2": {"0.5 eV": 17, "0.75 eV": 22, "1 eV": 26, "1.25 eV": 35, "1.5 eV": 48, "2 eV": 49, "3 eV": 22, "5 eV": 9.5}, "colour_CIELAB": {"L*": 85, "a*": 0, "b*": 2, "C*": 2}, "sunlight_absorbed_by_an_opaque_piece_percent": 37, "daylight_through_a_10_nm_film_percent": 9, "absorption_of_a_small_sphere_in_water_um2_per_um3": {"400 to 700 nm": 8.1, "700 to 1350 nm": 2.1}, "mean_interband_ε2_from_800_to_2500_nm": 30}, "ground_state": {"method": "r²SCAN", "program": "dft", "energy_above_hull_meV_per_atom": 244, "magnetic_order": "none"}, "notes_on_the_results": {"notes": ["The mean ε₁ first rises through zero at 0.62 eV, but with an ε₂ of 30 that is too damped to count as a plasmon. The lowest zero that is sharp, or has little loss, is the plasmon at 10.58 eV.", "Up to 8 eV, the mean ε₂ of the transitions between bands has a local peak of 58 at 1.8 eV. It is already over 1 at 0.3 eV, the lowest energy that is looked at, so no onset is given. A clear window, in which it stays under 1 just above the plasmon, is looked for only where the plasmon lies under 5 eV.", "The absorption of a small sphere of it in water has no strong, clear peak between 0.5 and 5 eV, but rises to 50 μm² per μm³ by 5 eV. The sphere's plasmon needs ε₁ near −3.5 and a small ε₂."]}, "run_times": {"this_property": ["r²SCAN single point with independent-particle optics (6 atoms, 9×9×9 k-mesh, 99 bands, k·p interpolation between the k-points): 38 s on 4 vCPUs (AMD EPYC)."]}}